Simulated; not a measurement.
{"formula": "HfI4", "space_group": "C2/c", "property": "point defect", "of": {"defect": "I vacancy", "site": ["I", "8f", 0.0535, 0.3658, 0.115]}, "method": {"name": "DD-RSH-CAM supercell at one k-point, with the atoms held where r²SCAN+rVV10 left them after a search in PBEsol, and corrected for its size", "program": "VASP 6.6.1, with our DFT code for the band gap and the permittivities, and pydefect 0.10.1 for the correction", "known_error": "Seven anion vacancies' levels were 0.2 eV from measured ones on average."}, "notes": ["The remaining notes are on the crystal's structure and ground state.", "The gap of a halide in r²SCAN+rVV10 is typically 25 to 35% too narrow, by our tests.", "With spin–orbit coupling a gap in r²SCAN+rVV10 is usually too narrow, so it needn't be nearer the real one than the gap without."], "caution": "Some of these results are doubtful; see the notes after them.", "structure": {"cell": {"a": 11.801, "b": 11.813, "c": 12.918, "beta": 116.36}, "sites": [["Hf", "8f", 0.0772, 0.1385, 0.1248], ["I", "8f", 0.0535, 0.3658, 0.115], ["I", "8f", 0.0633, 0.1161, 0.6201], ["I", "8f", 0.1742, 0.1172, 0.37], ["I", "8f", 0.1898, 0.3759, 0.8645]], "relaxed_in": "r²SCAN+rVV10", "starting_structure": "a measured one from the Crystallography Open Database"}, "values": {"host_band_gap_eV": 3.58, "stable_charges": [1, 0, -1], "transition_levels": [{"charges": "+1/0", "above_valence_band_eV": 2.29, "below_conduction_band_eV": 1.29}, {"charges": "0/-1", "above_valence_band_eV": 3.04, "below_conduction_band_eV": 0.54}]}, "ground_state": {"method": "r²SCAN+rVV10", "program": "our DFT code", "energy_above_hull_meV_per_atom": 0, "magnetic_order": "none"}, "notes_on_the_results": {"notes": ["Charges from +1 to −1 were calculated, in a supercell of 60 atoms whose images lie 11.8 Å apart. There, at one mean-value k-point, away from Γ, VASP relaxed seven defect structures with PBEsol, and then, with r²SCAN+rVV10, the best at each charge that the defect held. A relaxation stops, often at its first step in the second functional, once it is predicted to gain under 4 meV more in the first or 8 meV in the second, and that gain is counted. One that runs out of steps may have up to 50 meV left. The size correction (after Kumagai and Oba) uses a static permittivity of 5.5 to 9.0 by axis. Of three sites it is on the one that is lowest at a charge of +1, by 0.44 and 0.46 eV in PBEsol. Its other charges were started only there, and on another site its levels may differ. Of the four sites that I has, only three were calculated.", "VASP then ran DD-RSH-CAM on three of the defect's structures and on the perfect cell, with the atoms held. Those are the states that were stable in r²SCAN or might become so, and the hybrid hasn't tested any other charge. The valence-band top is the perfect cell's highest level, moved by r²SCAN's step from its k-point to the true top, and the gap of 3.6 eV is DD-RSH-CAM's by our DFT code. These values leave out spin–orbit coupling, which narrows the ground state's gap by 0.28 eV. DD-RSH-CAM's share of exact exchange falls from 100% at short range to 21% at long range, which is the inverse of the crystal's electronic permittivity, and is half way between at 0.4 Å. Where a band edge is made of d levels whose shell isn't full, DD-RSH-CAM's gap can be far too wide: by 1 to 3 eV in the monoxides from MnO to NiO (Liu et al., 2020, J. Phys.: Condens. Matter 32, 015502). In our tests it is 0.7 eV too wide in TiO₂, whose shell is empty, and in LiCoO₂, whose cobalt has no moment, it is 6.5 eV where HSE06 gives 4.2.", "As the Fermi level rises through the gap, the defect's charge goes from +1 to 0, then −1. (+1/0) lies 2.29 eV above the valence-band top and 1.29 eV below the conduction-band bottom. (0/−1) lies 3.04 eV above the valence-band top and 0.54 eV below the conduction-band bottom.", "Counting from the valence-band top, the study from r²SCAN+rVV10's energies, in HSE06's gap of 2.9 eV, has (+1/0) at 1.89 eV; (0/−1) at 2.61 eV. That puts (+1/0) 0.97 eV and (0/−1) 0.26 eV below HSE06's conduction-band bottom.", "At a charge of +1, its nearest Hf (at first 2.70 Å away) moves about 0.65 Å outwards. At a charge of 0, with one unpaired electron and 90% of the atoms' spin on two Hf, its nearest Hf (at first 2.70 Å away) moves about 0.75 Å outwards. At a charge of −1, its nearest Hf (at first 2.70 Å away) moves about 0.8 Å outwards.", "The remaining notes are on the crystal's structure and ground state.", "The ground state's band edges weren't searched for again with spin–orbit coupling, so its gap with that may be too wide."]}, "run_times": {"this_property": ["Our DFT code, r²SCAN DFPT permittivity and Born charges with their ground state (20 atoms, 24 k-points, further k-points of its own for the field's response): 66 s on 16 vCPUs (Intel Xeon).", "Our DFT code, RPA@r²SCAN dielectric matrix at one q-point with its ground state (20 atoms, 1 k-point, 3,365 empty bands, 100 eV screening cutoff): 5.0 min on 16 vCPUs (Intel Xeon).", "Our DFT code, DD-RSH-CAM single point (20 atoms, 12 k-points): 5.2 min on 32 vCPUs (Intel Xeon).", "Our DFT code, DD-RSH-CAM's screened stand-in single point with band energies (20 atoms, 12 k-points, bands at 1 k-point): 6.8 min on 32 vCPUs (Intel Xeon).", "Our DFT code, r²SCAN single point (20 atoms, 12 k-points): 16 s on 4 vCPUs (AMD EPYC).", "Our DFT code, r²SCAN single point (20 atoms, 75 k-points): 20 s on 16 vCPUs (AMD EPYC).", "Our DFT code, r²SCAN single point with band energies, 2 runs (20 atoms): 16 s (30 k-points, bands at 4 k-points) and 37 s (12 k-points, bands at 42 k-points) on 16 vCPUs.", "Our DFT code, r²SCAN single point with band energies (20 atoms, 12 k-points, bands at 5 k-points): 25 s on 4 vCPUs (AMD EPYC).", "Our DFT code, HSE06 single point with band energies (20 atoms, 12 k-points, bands at 1 k-point): 6.4 min on 32 vCPUs (Intel Xeon).", "Our DFT code, r²SCAN DFPT Γ-point phonons, permittivity and Born charges with their ground state (20 atoms, 24 k-points, further k-points of its own for the field's response): 4.4 min on 16 vCPUs (Intel Xeon).", "pydefect, finite-size charge corrections, 8 runs: 2 to 4 s each on 4 vCPUs, summing to 25 s.", "Its runs, timed or not, include those on the perfect crystal, and the semilocal search for the defect's structures."]}}